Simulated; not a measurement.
{"material": "NbIr on 3C-SiC(110)", "family": "contacts to silicon carbide", "design": {"semiconductor": "3C-SiC", "face": "(110)", "contact": "NbIr"}, "name": "NbIr on 3C-SiC(110)", "semiconductor": "3C-SiC", "semiconductor_face": "(110)", "contact": "NbIr", "contact_structure": "relaxed from COD 2310164", "contact_space_group": "P4/mmm", "spin": "none, so any magnetic order is left out", "terminating_element": null, "segregated_element": null, "method": "Periodic cells of alternating semiconductor and contact, each with two interfaces and its own orientation of the contact, which takes the strain. The learned potential PET-MAD chose each cell's endings and arrangement. Our DFT code then relaxed all but the semiconductor's middle in r²SCAN (PAW, 480 eV). A barrier joins r²SCAN's Fermi level to the bulk's HSE06 band edges through the electrostatic potential in that middle, with spin–orbit coupling in the valence edge. It and the interface energy are means of the cell's two interfaces. The interface energy is against the bulk semiconductor and the strained contact, whose strain energy is the learned potential's, at the chemical potentials given, which are in the middle of any range that is left free, and against the pure element for any added atoms. That with no reservoir has each cell at the potentials that favour it least, of those that the two crystals allow. A relaxation has settled once its forces are under 0.12 eV/Å and the next step promises under 0.03 eV, or once they are under 0.35 eV/Å and two steps have gained under 0.03 eV.", "check_against_measurements": {"summary": "This method failed its comparison with measurements on such contacts. Against 8 published barriers of cleanly laid or reacted contacts on bare 6H-SiC, it was 0.39 eV off (root mean square), and 0.18 eV too high on average. Seven more, on oxygen-covered 3C-SiC, were 0.71 eV too low. Over all 15, the difference between two contacts was 0.51 eV off, which is worse than the 0.41 eV of predicting none, and had the right sign in only 12 of 23 pairs that differ by 0.2 eV or more. Most compounds, and interface energies, are unchecked. The calculated gaps are 0.11 to 0.14 eV under the measured ones in Hara's thesis (Kyoto University). So these values are this method's, and aren't known to be a real contact's.", "properties": {}}, "notes": ["every interface is clean and at 0 K; the search lets the outer 3 to 4 Å of each crystal mix, which for a reactive metal can take up most or all of the contact, as that may be only 11 Å thick", "the search is short and can miss the lowest arrangement, and the barriers have no image lowering or band bending", "the k-mesh is shifted to leave out the zone's centre, so states at a band's very edge aren't sampled; a negative barrier means that the Fermi level lies in the band, and its size is rough", "VASP supplied the band edges' small steps from the k-mesh to the true extrema, and the spin–orbit shift"], "electron_barrier_eV": 0.77, "hole_barrier_eV": 1.45, "hse06_band_gap_eV": 2.22, "interface_energy_J_per_m2": 2.09, "interface_energy_with_no_reservoir_J_per_m2": 2.27, "values_are": "means over the cells", "cells_without_a_result": 0, "barrier_standard_error_eV": 0.19, "barrier_standard_error_is": "from the 0.27 eV by which such a contact's cells usually scatter", "chemical_potentials_against_the_elements_eV": {"Si": -0.36, "C": -0.36, "Nb": -0.59, "Ir": -0.59}, "cells": [{"contact_face": "(111)", "contact_strains_percent": [1.5, -0.3], "area_angstrom2": 53.6, "formula": "C48Ir23Nb21Si51", "electron_barrier_eV": 0.75, "hole_barrier_eV": 1.47, "interface_energy_J_per_m2": 1.99, "rough_electron_barriers_at_the_semiconductors_upper_and_lower_faces_from_the_field_in_its_middle_eV": [0.62, 0.88], "k_mesh": [4, 4, 1], "largest_force_eV_per_angstrom": 0.097, "relaxation_settled": true, "thickest_mixed_layer_angstrom": 0.0, "contact_atoms": 44, "contact_atoms_over_3.6_angstrom_from_the_semiconductors": 25, "structure_from_the_learned_potential": {"lattice_angstrom": [[6.157, 4.354, 0.0], [-6.157, 4.354, 0.0], [-0.023, -3.575, 32.837]], "species": ["Nb", "Nb", "Nb", "Ir", "Ir", "Ir", "Nb", "Nb", "Ir", "Ir", "Nb", "Si", "Si", "Si", "Si", "Si", "Si", "Si", "C", "C", "C", "C", "C", "C", "C", "C", "Si", "Si", "Si", "Si", "Si", "C", "Si", "C", "Si", "C", "Si", "C", "Si", "C", "Si", "C", "Si", "C", "Si", "C", "Si", "C", "Si", "C", "Si", "C", "Si", "C", "Si", "C", "Si", "C", "Si", "C", "Si", "C", "Si", "C", "Si", "C", "Si", "C", "Si", "C", "Si", "C", "Si", "C", "Si", "C", "Si", "C", "Si", "C", "Si", "C", "Si", "C", "Si", "C", "Si", "C", "Si", "C", "Si", "C", "Si", "C", "C", "C", "C", "Si", "Si", "Si", "Si", "C", "Si", "Si", "Si", "C", "C", "C", "C", "Si", "Ir", "Ir", "Ir", "Nb", "Nb", "Nb", "Ir", "Ir", "Ir", "Nb", "Nb", "Nb", "Ir", "Ir", "Ir", "Nb", "Nb", "Nb", "Ir", "Ir", "Ir", "Nb", "Nb", "Nb", "Ir", "Ir", "Ir", "Nb", "Nb", "Nb", "Ir", "Ir", "Ir"], "cartesian_positions_angstrom": [[3.084, 5.312, -13.13], [0.705, 0.847, -13.102], [-0.687, 5.197, -13.105], [-3.069, 3.872, -12.558], [-1.029, 7.804, -12.181], [1.051, 3.458, -12.177], [1.331, 6.426, -11.277], [-1.323, 2.069, -11.279], [-1.723, 5.527, -10.722], [-4.428, 5.527, -10.718], [3.088, 3.635, -10.535], [0.145, 4.296, -10.073], [6.02, 4.291, -10.075], [-3.077, 3.716, -10.032], [-1.555, 6.522, -8.512], [1.555, 2.171, -8.511], [-1.511, 2.158, -8.481], [1.512, 6.513, -8.473], [0.024, 3.278, -8.461], [-0.024, 7.63, -8.462], [3.078, 3.286, -8.428], [-3.078, 3.17, -8.29], [-1.543, 5.438, -6.944], [1.543, 1.084, -6.944], [-1.52, 1.07, -6.936], [1.52, 5.424, -6.933], [3.079, 4.359, -6.942], [-0.009, 4.351, -6.928], [0.01, -0.002, -6.928], [-3.078, 4.357, -6.896], [1.538, 6.528, -5.39], [-0.005, 3.263, -5.389], [-1.541, 6.536, -5.399], [-3.079, 3.262, -5.366], [-1.539, 2.174, -5.392], [3.078, 3.272, -5.388], [1.54, 2.182, -5.399], [0.004, 7.617, -5.389], [-3.079, 4.354, -3.848], [1.539, 5.442, -3.848], [0.0, 0.0, -3.848], [-1.539, 5.442, -3.848], [0.0, 4.354, -3.848], [-1.539, 1.088, -3.848], [3.079, 4.354, -3.848], [1.539, 1.088, -3.848], [-1.539, 6.531, -2.309], [-3.079, 3.265, -2.309], [1.539, 2.177, -2.309], [0.0, 7.619, -2.309], [1.539, 6.531, -2.309], [0.0, 3.265, -2.309], [-1.539, 2.177, -2.309], [3.079, 3.265, -2.309], [-6.157, 4.354, -0.77], [-1.539, 5.442, -0.77], [3.079, 4.354, -0.77], [1.539, 1.088, -0.77], [-3.079, 4.354, -0.77], [1.539, 5.442, -0.77], [0.0, 4.354, -0.77], [-1.539, 1.088, -0.77], [1.539, 2.177, 0.77], [0.0, 7.619, 0.77], [-1.539, 2.177, 0.77], [3.079, 3.265, 0.77], [-1.539, 6.531, 0.77], [-3.079, 3.265, 0.77], [1.539, 6.531, 0.77], [0.0, 3.265, 0.77], [3.079, 4.354, 2.309], [1.539, 1.088, 2.309], [0.0, 4.354, 2.309], [-1.539, 1.088, 2.309], [-6.157, 4.354, 2.309], [-1.539, 5.442, 2.309], [-3.079, 4.354, 2.309], [1.539, 5.442, 2.309], [-1.539, 2.177, 3.848], [3.079, 3.265, 3.848], [1.539, 6.531, 3.848], [0.0, 3.265, 3.848], [1.539, 2.177, 3.848], [0.0, 7.619, 3.848], [-1.539, 6.531, 3.848], [-3.079, 3.265, 3.848], [-0.003, 4.357, 5.381], [-1.539, 1.082, 5.397], [-3.079, 4.376, 5.349], [1.538, 5.437, 5.398], [3.078, 4.341, 5.418], [-4.62, 5.447, 5.394], [0.002, 0.002, 5.382], [-1.538, 5.448, 5.395], [-3.078, 3.26, 6.838], [-0.004, 7.605, 6.913], [0.004, 3.253, 6.91], [1.546, 6.524, 6.938], [-1.546, 2.172, 6.935], [-1.545, 6.518, 6.965], [1.545, 2.165, 6.963], [3.078, 3.238, 6.978], [-3.08, 4.309, 8.347], [-0.022, 8.672, 8.459], [0.022, 4.317, 8.455], [4.541, 5.49, 8.495], [1.619, 5.488, 8.5], [-1.528, 5.426, 8.52], [1.526, 1.072, 8.518], [3.083, 4.278, 8.607], [-3.089, 2.446, 9.939], [1.047, 2.671, 9.987], [-1.062, 7.031, 9.984], [-3.089, 5.3, 10.658], [-0.925, 1.09, 10.684], [0.905, 5.437, 10.685], [3.071, 3.911, 11.467], [-1.044, 3.721, 11.615], [-5.134, 3.719, 11.613], [1.096, 2.117, 12.602], [-1.118, 6.47, 12.599], [3.068, 6.443, 12.611], [-3.09, 4.754, 13.37], [0.993, 4.773, 13.363], [5.141, 4.768, 13.363], [-1.068, 3.054, 14.31], [3.064, 3.068, 14.241], [1.042, 7.408, 14.311], [1.033, 1.32, 15.219], [-1.059, 5.674, 15.218], [3.066, 5.648, 15.197], [-3.092, 3.91, 16.141], [0.922, 3.935, 15.985], [5.205, 3.935, 15.985], [-0.999, 2.184, 17.058], [3.065, 2.358, 16.96], [0.973, 6.538, 17.058], [-4.925, 4.894, 17.903], [-1.262, 4.896, 17.903], [3.064, 4.999, 17.766], [-3.091, 3.122, 18.978], [1.0, 3.384, 18.704], [-1.029, 7.737, 18.706]]}, "structure_relaxed_in_r2scan": {"lattice_angstrom": [[6.157, 4.354, 0.0], [-6.157, 4.354, 0.0], [-0.017, -3.505, 32.828]], "species": ["Nb", "Nb", "Nb", "Ir", "Ir", "Ir", "Nb", "Nb", "Ir", "Ir", "Nb", "Si", "Si", "Si", "Si", "Si", "Si", "Si", "C", "C", "C", "C", "C", "C", "C", "C", "Si", "Si", "Si", "Si", "Si", "C", "Si", "C", "Si", "C", "Si", "C", "Si", "C", "Si", "C", "Si", "C", "Si", "C", "Si", "C", "Si", "C", "Si", "C", "Si", "C", "Si", "C", "Si", "C", "Si", "C", "Si", "C", "Si", "C", "Si", "C", "Si", "C", "Si", "C", "Si", "C", "Si", "C", "Si", "C", "Si", "C", "Si", "C", "Si", "C", "Si", "C", "Si", "C", "Si", "C", "Si", "C", "Si", "C", "Si", "C", "C", "C", "C", "Si", "Si", "Si", "Si", "C", "Si", "Si", "Si", "C", "C", "C", "C", "Si", "Ir", "Ir", "Ir", "Nb", "Nb", "Nb", "Ir", "Ir", "Ir", "Nb", "Nb", "Nb", "Ir", "Ir", "Ir", "Nb", "Nb", "Nb", "Ir", "Ir", "Ir", "Nb", "Nb", "Nb", "Ir", "Ir", "Ir", "Nb", "Nb", "Nb", "Ir", "Ir", "Ir"], "cartesian_positions_angstrom": [[3.086, 5.34, -13.078], [0.677, 0.842, -13.052], [-0.676, 5.194, -13.047], [-3.077, 3.882, -12.525], [-1.06, 7.81, -12.18], [1.066, 3.458, -12.18], [1.293, 6.422, -11.236], [-1.287, 2.069, -11.234], [-1.739, 5.517, -10.704], [-4.418, 5.516, -10.705], [3.08, 3.596, -10.522], [0.166, 4.325, -10.059], [5.994, 4.323, -10.058], [-3.078, 3.653, -10.022], [-1.56, 6.541, -8.497], [1.56, 2.187, -8.498], [-1.526, 2.157, -8.467], [1.527, 6.511, -8.466], [0.028, 3.276, -8.474], [-0.027, 7.63, -8.473], [3.078, 3.303, -8.415], [-3.078, 3.163, -8.268], [-1.545, 5.438, -6.943], [1.545, 1.084, -6.944], [-1.515, 1.072, -6.926], [1.514, 5.425, -6.926], [3.078, 4.37, -6.93], [-0.013, 4.35, -6.925], [0.013, -0.003, -6.925], [-3.079, 4.358, -6.886], [1.537, 6.53, -5.389], [-0.004, 3.261, -5.39], [-1.542, 6.537, -5.399], [-3.079, 3.261, -5.363], [-1.537, 2.176, -5.389], [3.079, 3.274, -5.386], [1.542, 2.183, -5.399], [0.004, 7.615, -5.39], [-3.079, 4.354, -3.848], [1.539, 5.442, -3.848], [0.0, 0.0, -3.848], [-1.539, 5.442, -3.848], [0.0, 4.354, -3.848], [-1.539, 1.088, -3.848], [3.079, 4.354, -3.848], [1.539, 1.088, -3.848], [-1.539, 6.531, -2.309], [-3.079, 3.265, -2.309], [1.539, 2.177, -2.309], [0.0, 7.619, -2.309], [1.539, 6.531, -2.309], [0.0, 3.265, -2.309], [-1.539, 2.177, -2.309], [3.079, 3.265, -2.309], [-6.157, 4.354, -0.77], [-1.539, 5.442, -0.77], [3.079, 4.354, -0.77], [1.539, 1.088, -0.77], [-3.079, 4.354, -0.77], [1.539, 5.442, -0.77], [0.0, 4.354, -0.77], [-1.539, 1.088, -0.77], [1.539, 2.177, 0.77], [0.0, 7.619, 0.77], [-1.539, 2.177, 0.77], [3.079, 3.265, 0.77], [-1.539, 6.531, 0.77], [-3.079, 3.265, 0.77], [1.539, 6.531, 0.77], [0.0, 3.265, 0.77], [3.079, 4.354, 2.309], [1.539, 1.088, 2.309], [0.0, 4.354, 2.309], [-1.539, 1.088, 2.309], [-6.157, 4.354, 2.309], [-1.539, 5.442, 2.309], [-3.079, 4.354, 2.309], [1.539, 5.442, 2.309], [-1.539, 2.177, 3.848], [3.079, 3.265, 3.848], [1.539, 6.531, 3.848], [0.0, 3.265, 3.848], [1.539, 2.177, 3.848], [0.0, 7.619, 3.848], [-1.539, 6.531, 3.848], [-3.079, 3.265, 3.848], [-0.002, 4.354, 5.379], [-1.538, 1.081, 5.397], [-3.079, 4.371, 5.35], [1.538, 5.435, 5.398], [3.078, 4.341, 5.416], [-4.618, 5.444, 5.396], [0.002, -0.0, 5.379], [-1.539, 5.445, 5.397], [-3.08, 3.254, 6.842], [-0.005, 7.603, 6.905], [0.005, 3.25, 6.905], [1.54, 6.523, 6.939], [-1.541, 2.171, 6.936], [-1.551, 6.514, 6.97], [1.55, 2.161, 6.968], [3.078, 3.244, 6.971], [-3.081, 4.29, 8.358], [-0.016, 8.672, 8.443], [0.018, 4.316, 8.444], [4.538, 5.503, 8.502], [1.618, 5.499, 8.51], [-1.527, 5.434, 8.543], [1.527, 1.082, 8.538], [3.081, 4.293, 8.582], [-3.098, 2.48, 10.021], [1.072, 2.715, 10.032], [-1.096, 7.089, 10.026], [-3.074, 5.295, 10.637], [-0.938, 1.076, 10.651], [0.894, 5.42, 10.662], [3.065, 4.0, 11.536], [-1.052, 3.704, 11.694], [-5.131, 3.723, 11.68], [1.089, 2.121, 12.592], [-1.102, 6.477, 12.586], [3.054, 6.5, 12.699], [-3.09, 4.809, 13.366], [0.974, 4.809, 13.374], [5.156, 4.824, 13.365], [-1.092, 3.071, 14.384], [3.073, 3.069, 14.181], [1.059, 7.427, 14.371], [1.054, 1.365, 15.232], [-1.079, 5.718, 15.231], [3.064, 5.597, 15.245], [-3.092, 3.925, 16.152], [0.859, 3.958, 15.968], [5.268, 3.958, 15.956], [-0.981, 2.19, 17.108], [3.065, 2.46, 16.934], [0.954, 6.554, 17.103], [-4.877, 4.974, 17.908], [-1.304, 4.974, 17.908], [3.06, 5.082, 17.82], [-3.092, 3.219, 18.975], [1.006, 3.473, 18.698], [-1.032, 7.835, 18.692]]}}, {"contact_face": "(101)", "contact_strains_percent": [2.3, -4.8], "area_angstrom2": 67.0, "formula": "C73Ir30Nb30Si74", "electron_barrier_eV": 0.78, "hole_barrier_eV": 1.44, "interface_energy_J_per_m2": 2.18, "rough_electron_barriers_at_the_semiconductors_upper_and_lower_faces_from_the_field_in_its_middle_eV": [0.92, 0.65], "k_mesh": [6, 2, 1], "largest_force_eV_per_angstrom": 0.093, "relaxation_settled": true, "thickest_mixed_layer_angstrom": 0.0, "contact_atoms": 60, "contact_atoms_over_3.6_angstrom_from_the_semiconductors": 40, "structure_from_the_learned_potential": {"lattice_angstrom": [[3.079, 4.354, 0.0], [-9.236, 8.707, 0.0], [1.293, -3.873, 37.435]], "species": ["Ir", "Ir", "Ir", "Ir", "Ir", "Nb", "Nb", "Nb", "Nb", "Nb", "Ir", "Nb", "Ir", "Nb", "Ir", "Nb", "Ir", "Ir", "Nb", "Nb", "C", "C", "Si", "Si", "Si", "C", "Si", "Si", "Si", "C", "C", "Si", "C", "C", "Si", "C", "Si", "Si", "C", "C", "C", "Si", "Si", "Si", "C", "C", "Si", "Si", "C", "Si", "C", "Si", "C", "Si", "C", "Si", "C", "Si", "C", "Si", "C", "Si", "C", "Si", "C", "Si", "C", "Si", "C", "Si", "C", "Si", "C", "Si", "C", "Si", "C", "Si", "C", "Si", "C", "Si", "C", "Si", "C", "Si", "C", "Si", "C", "Si", "C", "Si", "C", "Si", "C", "Si", "C", "Si", "C", "Si", "C", "Si", "C", "Si", "C", "Si", "C", "Si", "C", "Si", "C", "Si", "C", "Si", "C", "Si", "C", "Si", "C", "Si", "C", "Si", "C", "Si", "C", "Si", "C", "Si", "Si", "Si", "C", "C", "C", "Si", "C", "Si", "C", "C", "C", "C", "Si", "Si", "C", "Si", "Si", "C", "Si", "Si", "Si", "Si", "C", "C", "C", "C", "C", "Si", "Si", "C", "C", "C", "Si", "C", "Si", "C", "Si", "Si", "Si", "Nb", "Nb", "Nb", "Nb", "Ir", "Ir", "Nb", "Ir", "Ir", "Ir", "Ir", "Nb", "Nb", "Nb", "Nb", "Nb", "Ir", "Ir", "Ir", "Ir", "Nb", "Nb", "Nb", "Nb", "Nb", "Ir", "Ir", "Ir", "Ir", "Ir", "Nb", "Nb", "Nb", "Nb", "Nb", "Ir", "Ir", "Ir", "Ir", "Ir"], "cartesian_positions_angstrom": [[-5.636, 10.377, -14.275], [2.697, 4.544, -14.082], [-4.362, 7.743, -14.243], [-3.036, 5.269, -14.184], [-1.707, 2.733, -14.148], [-2.681, 9.811, -14.315], [-0.144, 4.931, -14.222], [0.997, 2.379, -14.17], [-1.382, 7.361, -14.251], [-7.051, 8.067, -14.078], [-7.329, 9.833, -12.061], [-4.541, 9.551, -12.056], [-5.975, 7.249, -11.914], [-3.179, 6.832, -12.002], [1.149, 3.878, -11.895], [-1.83, 4.184, -11.935], [-0.319, 6.412, -11.876], [-4.65, 4.63, -11.773], [-0.565, 1.732, -11.061], [-5.662, 12.045, -10.777], [-1.524, 5.547, -10.079], [-7.858, 9.62, -10.004], [-3.166, 8.724, -9.995], [-6.198, 8.635, -9.944], [0.172, 4.566, -9.928], [-4.71, 9.833, -9.904], [-3.366, 4.751, -9.774], [-1.626, 2.214, -8.553], [-7.707, 10.828, -8.551], [-6.161, 11.883, -8.554], [-0.001, 3.256, -8.538], [-1.526, 6.593, -8.5], [-3.118, 3.368, -8.473], [-3.044, 7.696, -8.435], [-4.504, 6.492, -8.402], [-6.102, 7.524, -8.42], [-4.617, 10.858, -8.388], [3.058, 4.323, -7.047], [1.523, 5.45, -6.996], [-7.71, 9.757, -6.978], [-1.532, 5.468, -6.959], [-0.011, 4.347, -6.959], [-6.15, 8.682, -6.911], [-3.068, 4.373, -6.888], [-4.617, 9.773, -6.872], [-4.596, 5.456, -6.853], [-3.065, 8.741, -6.875], [-4.634, 10.895, -5.372], [-6.164, 7.618, -5.368], [-1.528, 6.532, -5.388], [-3.066, 3.259, -5.383], [-4.617, 6.553, -5.353], [-3.065, 7.619, -5.375], [-7.702, 10.868, -5.421], [-6.176, 11.983, -5.428], [-1.533, 2.163, -5.41], [-0.003, 3.264, -5.414], [-6.157, 8.708, -3.848], [-4.618, 9.796, -3.848], [-3.079, 4.354, -3.848], [-1.539, 5.442, -3.848], [-3.079, 8.708, -3.848], [-4.618, 5.442, -3.848], [-9.236, 8.708, -3.848], [-7.696, 9.796, -3.848], [0.0, 4.354, -3.848], [1.539, 5.442, -3.848], [-4.618, 10.884, -2.309], [-6.157, 7.619, -2.309], [-1.539, 6.531, -2.309], [-3.079, 3.265, -2.309], [-4.618, 6.531, -2.309], [-3.079, 7.619, -2.309], [-7.696, 10.884, -2.309], [-6.157, 11.973, -2.309], [-1.539, 2.177, -2.309], [0.0, 3.265, -2.309], [-6.157, 8.708, -0.77], [-4.618, 9.796, -0.77], [-3.079, 4.354, -0.77], [-1.539, 5.442, -0.77], [-3.079, 8.708, -0.77], [-4.618, 5.442, -0.77], [-9.236, 8.708, -0.77], [-7.696, 9.796, -0.77], [0.0, 4.354, -0.77], [1.539, 5.442, -0.77], [-4.618, 10.884, 0.77], [-6.157, 7.619, 0.77], [-1.539, 6.531, 0.77], [-3.079, 3.265, 0.77], [-4.618, 6.531, 0.77], [-3.079, 7.619, 0.77], [-7.696, 10.884, 0.77], [-6.157, 11.973, 0.77], [-1.539, 2.177, 0.77], [0.0, 3.265, 0.77], [-6.157, 8.708, 2.309], [-4.618, 9.796, 2.309], [-3.079, 4.354, 2.309], [-1.539, 5.442, 2.309], [-3.079, 8.708, 2.309], [-4.618, 5.442, 2.309], [-9.236, 8.708, 2.309], [-7.696, 9.796, 2.309], [0.0, 4.354, 2.309], [1.539, 5.442, 2.309], [-4.618, 10.884, 3.848], [-6.157, 7.619, 3.848], [-1.539, 6.531, 3.848], [-3.079, 3.265, 3.848], [-4.618, 6.531, 3.848], [-3.079, 7.619, 3.848], [-7.696, 10.884, 3.848], [-6.157, 11.973, 3.848], [-1.539, 2.177, 3.848], [0.0, 3.265, 3.848], [-6.158, 8.711, 5.39], [-4.616, 9.798, 5.384], [-3.075, 4.352, 5.39], [-1.537, 5.441, 5.384], [-3.076, 8.71, 5.387], [-4.614, 5.442, 5.38], [-9.241, 8.702, 5.399], [-7.702, 9.793, 5.392], [0.0, 4.349, 5.397], [1.538, 5.442, 5.396], [-4.615, 6.536, 6.914], [-4.618, 10.886, 6.924], [-1.535, 6.532, 6.922], [-3.076, 7.622, 6.925], [-6.157, 7.624, 6.93], [-3.074, 3.264, 6.932], [1.532, 2.164, 6.944], [-6.165, 11.963, 6.942], [-1.539, 2.168, 6.949], [-0.001, 3.259, 6.941], [-4.612, 5.448, 8.436], [-4.616, 9.802, 8.452], [-1.532, 5.448, 8.453], [-3.075, 8.721, 8.463], [-3.069, 4.362, 8.468], [-7.712, 9.773, 8.483], [-6.156, 8.714, 8.476], [0.002, 4.348, 8.485], [1.539, 5.433, 8.496], [3.062, 4.328, 8.499], [-4.612, 6.543, 9.971], [-1.537, 6.559, 9.987], [-4.613, 10.894, 9.996], [-3.08, 7.621, 10.0], [-3.063, 3.256, 10.006], [-6.148, 7.615, 10.016], [-6.185, 11.908, 10.033], [0.004, 3.234, 10.03], [-7.719, 10.818, 10.064], [-1.532, 2.171, 10.058], [-4.611, 5.418, 11.4], [-1.541, 5.471, 11.442], [-4.592, 9.81, 11.457], [-0.003, 4.418, 11.513], [1.547, 5.414, 11.531], [-3.045, 4.355, 11.545], [-7.741, 9.68, 11.549], [-3.072, 8.689, 11.583], [2.983, 4.238, 11.621], [-6.1, 8.682, 11.606], [-4.529, 5.9, 13.397], [-4.577, 10.41, 13.461], [-1.442, 5.849, 13.524], [-7.781, 9.695, 13.637], [1.261, 5.667, 13.647], [-6.568, 11.99, 13.921], [-0.232, 3.242, 13.941], [-3.003, 7.931, 13.909], [-3.141, 3.75, 13.904], [-5.853, 8.066, 13.992], [-6.067, 5.77, 15.722], [2.347, 4.846, 16.091], [-3.185, 5.589, 16.144], [-1.93, 3.11, 16.215], [-5.734, 10.229, 16.318], [-4.474, 7.874, 16.314], [1.03, 2.452, 16.133], [-0.282, 5.094, 16.054], [-1.57, 7.672, 16.162], [-7.552, 8.19, 16.047], [-2.476, 9.07, 18.274], [-6.662, 7.322, 18.374], [-7.956, 9.66, 18.553], [-0.05, 3.388, 18.478], [-1.349, 6.038, 18.415], [-3.008, 3.999, 18.53], [-3.929, 6.796, 18.806], [-5.074, 9.435, 18.807], [-6.486, 11.942, 18.368], [-1.748, 1.399, 18.474], [-4.355, 8.192, 21.093], [-5.517, 11.116, 20.896], [-0.609, 0.578, 20.864], [-1.912, 2.971, 20.858], [-3.205, 5.395, 20.975], [-1.691, 7.618, 20.687], [-5.932, 5.969, 20.738], [-6.906, 8.75, 20.903], [1.073, 2.595, 20.814], [-0.293, 5.06, 20.781]]}, "structure_relaxed_in_r2scan": {"lattice_angstrom": [[3.079, 4.354, 0.0], [-9.236, 8.707, 0.0], [1.239, -3.95, 37.436]], "species": ["Ir", "Ir", "Ir", "Ir", "Ir", "Nb", "Nb", "Nb", "Nb", "Nb", "Ir", "Nb", "Ir", "Nb", "Ir", "Nb", "Ir", "Ir", "Nb", "Nb", "C", "C", "Si", "Si", "Si", "C", "Si", "Si", "Si", "C", "C", "Si", "C", "C", "Si", "C", "Si", "Si", "C", "C", "C", "Si", "Si", "Si", "C", "C", "Si", "Si", "C", "Si", "C", "Si", "C", "Si", "C", "Si", "C", "Si", "C", "Si", "C", "Si", "C", "Si", "C", "Si", "C", "Si", "C", "Si", "C", "Si", "C", "Si", "C", "Si", "C", "Si", "C", "Si", "C", "Si", "C", "Si", "C", "Si", "C", "Si", "C", "Si", "C", "Si", "C", "Si", "C", "Si", "C", "Si", "C", "Si", "C", "Si", "C", "Si", "C", "Si", "C", "Si", "C", "Si", "C", "Si", "C", "Si", "C", "Si", "C", "Si", "C", "Si", "C", "Si", "C", "Si", "C", "Si", "C", "Si", "Si", "Si", "C", "C", "C", "Si", "C", "Si", "C", "C", "C", "C", "Si", "Si", "C", "Si", "Si", "C", "Si", "Si", "Si", "Si", "C", "C", "C", "C", "C", "Si", "Si", "C", "C", "C", "Si", "C", "Si", "C", "Si", "Si", "Si", "Nb", "Nb", "Nb", "Nb", "Ir", "Ir", "Nb", "Ir", "Ir", "Ir", "Ir", "Nb", "Nb", "Nb", "Nb", "Nb", "Ir", "Ir", "Ir", "Ir", "Nb", "Nb", "Nb", "Nb", "Nb", "Ir", "Ir", "Ir", "Ir", "Ir", "Nb", "Nb", "Nb", "Nb", "Nb", "Ir", "Ir", "Ir", "Ir", "Ir"], "cartesian_positions_angstrom": [[-5.52, 10.391, -14.247], [2.766, 4.479, -13.858], [-4.27, 7.745, -14.251], [-2.923, 5.22, -14.157], [-1.476, 2.694, -13.89], [-2.545, 9.767, -14.354], [0.048, 4.964, -14.318], [1.143, 2.249, -14.324], [-1.254, 7.344, -14.32], [-6.944, 8.024, -14.077], [-7.267, 9.843, -12.096], [-4.478, 9.562, -12.02], [-5.882, 7.276, -11.918], [-3.123, 6.904, -12.036], [0.891, 3.754, -12.004], [-1.884, 4.225, -11.888], [-0.326, 6.395, -11.911], [-4.613, 4.673, -11.735], [-0.628, 1.483, -11.194], [-5.644, 12.06, -10.93], [-1.509, 5.534, -10.057], [-7.868, 9.615, -10.06], [-3.145, 8.687, -9.99], [-6.212, 8.635, -9.966], [0.156, 4.526, -9.936], [-4.689, 9.818, -9.907], [-3.36, 4.794, -9.721], [-1.606, 2.222, -8.54], [-7.711, 10.82, -8.577], [-6.175, 11.873, -8.577], [0.013, 3.269, -8.512], [-1.521, 6.594, -8.481], [-3.112, 3.366, -8.462], [-3.034, 7.698, -8.415], [-4.5, 6.506, -8.378], [-6.11, 7.522, -8.445], [-4.636, 10.862, -8.408], [3.055, 4.312, -7.058], [1.526, 5.455, -6.993], [-7.712, 9.75, -6.996], [-1.532, 5.464, -6.945], [-0.006, 4.352, -6.941], [-6.148, 8.681, -6.925], [-3.069, 4.374, -6.878], [-4.617, 9.778, -6.883], [-4.596, 5.459, -6.837], [-3.062, 8.754, -6.865], [-4.634, 10.894, -5.378], [-6.163, 7.62, -5.374], [-1.529, 6.538, -5.384], [-3.062, 3.26, -5.379], [-4.616, 6.554, -5.347], [-3.067, 7.623, -5.37], [-7.702, 10.861, -5.429], [-6.178, 11.977, -5.43], [-1.531, 2.162, -5.408], [-0.001, 3.26, -5.406], [-6.157, 8.708, -3.848], [-4.618, 9.796, -3.848], [-3.079, 4.354, -3.848], [-1.539, 5.442, -3.848], [-3.079, 8.708, -3.848], [-4.618, 5.442, -3.848], [-9.236, 8.708, -3.848], [-7.696, 9.796, -3.848], [0.0, 4.354, -3.848], [1.539, 5.442, -3.848], [-4.618, 10.884, -2.309], [-6.157, 7.619, -2.309], [-1.539, 6.531, -2.309], [-3.079, 3.265, -2.309], [-4.618, 6.531, -2.309], [-3.079, 7.619, -2.309], [-7.696, 10.884, -2.309], [-6.157, 11.973, -2.309], [-1.539, 2.177, -2.309], [0.0, 3.265, -2.309], [-6.157, 8.708, -0.77], [-4.618, 9.796, -0.77], [-3.079, 4.354, -0.77], [-1.539, 5.442, -0.77], [-3.079, 8.708, -0.77], [-4.618, 5.442, -0.77], [-9.236, 8.708, -0.77], [-7.696, 9.796, -0.77], [0.0, 4.354, -0.77], [1.539, 5.442, -0.77], [-4.618, 10.884, 0.77], [-6.157, 7.619, 0.77], [-1.539, 6.531, 0.77], [-3.079, 3.265, 0.77], [-4.618, 6.531, 0.77], [-3.079, 7.619, 0.77], [-7.696, 10.884, 0.77], [-6.157, 11.973, 0.77], [-1.539, 2.177, 0.77], [0.0, 3.265, 0.77], [-6.157, 8.708, 2.309], [-4.618, 9.796, 2.309], [-3.079, 4.354, 2.309], [-1.539, 5.442, 2.309], [-3.079, 8.708, 2.309], [-4.618, 5.442, 2.309], [-9.236, 8.708, 2.309], [-7.696, 9.796, 2.309], [0.0, 4.354, 2.309], [1.539, 5.442, 2.309], [-4.618, 10.884, 3.848], [-6.157, 7.619, 3.848], [-1.539, 6.531, 3.848], [-3.079, 3.265, 3.848], [-4.618, 6.531, 3.848], [-3.079, 7.619, 3.848], [-7.696, 10.884, 3.848], [-6.157, 11.973, 3.848], [-1.539, 2.177, 3.848], [0.0, 3.265, 3.848], [-6.159, 8.709, 5.391], [-4.619, 9.798, 5.383], [-3.074, 4.355, 5.389], [-1.537, 5.444, 5.384], [-3.077, 8.712, 5.386], [-4.615, 5.443, 5.379], [-9.24, 8.702, 5.395], [-7.702, 9.793, 5.387], [-0.0, 4.351, 5.394], [1.539, 5.441, 5.392], [-4.614, 6.532, 6.915], [-4.62, 10.886, 6.923], [-1.534, 6.534, 6.922], [-3.076, 7.622, 6.923], [-6.156, 7.618, 6.929], [-3.072, 3.266, 6.93], [1.53, 2.16, 6.939], [-6.17, 11.961, 6.935], [-1.54, 2.168, 6.943], [-0.002, 3.257, 6.936], [-4.612, 5.446, 8.44], [-4.613, 9.803, 8.452], [-1.532, 5.448, 8.454], [-3.076, 8.719, 8.463], [-3.069, 4.364, 8.469], [-7.712, 9.766, 8.475], [-6.153, 8.711, 8.476], [-0.0, 4.346, 8.483], [1.535, 5.431, 8.489], [3.06, 4.327, 8.491], [-4.613, 6.544, 9.968], [-1.536, 6.566, 9.975], [-4.614, 10.892, 9.993], [-3.08, 7.622, 10.002], [-3.064, 3.266, 10.018], [-6.15, 7.617, 10.021], [-6.183, 11.908, 10.024], [-0.001, 3.226, 10.025], [-7.718, 10.821, 10.039], [-1.54, 2.168, 10.044], [-4.621, 5.426, 11.41], [-1.529, 5.468, 11.424], [-4.6, 9.808, 11.461], [0.008, 4.389, 11.522], [1.551, 5.397, 11.51], [-3.05, 4.367, 11.547], [-7.744, 9.685, 11.525], [-3.088, 8.694, 11.576], [2.985, 4.233, 11.598], [-6.106, 8.691, 11.592], [-4.556, 5.883, 13.402], [-4.626, 10.456, 13.464], [-1.455, 5.896, 13.447], [-7.798, 9.712, 13.577], [1.283, 5.724, 13.599], [-6.579, 12.011, 13.903], [-0.288, 3.31, 13.974], [-3.049, 7.926, 13.916], [-3.129, 3.774, 13.91], [-5.884, 8.066, 14.005], [-6.102, 5.771, 15.687], [2.344, 4.868, 16.087], [-3.212, 5.607, 16.165], [-1.955, 3.175, 16.292], [-5.736, 10.215, 16.31], [-4.481, 7.842, 16.332], [1.035, 2.447, 16.099], [-0.246, 5.132, 16.01], [-1.582, 7.681, 16.108], [-7.565, 8.18, 16.031], [-2.431, 9.078, 18.215], [-6.672, 7.302, 18.367], [-7.946, 9.637, 18.507], [-0.03, 3.399, 18.401], [-1.345, 6.104, 18.341], [-2.942, 4.013, 18.62], [-3.931, 6.799, 18.834], [-5.075, 9.446, 18.797], [-6.491, 11.952, 18.345], [-1.74, 1.422, 18.507], [-4.321, 8.246, 21.115], [-5.556, 11.087, 20.939], [-0.607, 0.516, 20.92], [-1.883, 2.922, 20.917], [-3.221, 5.416, 20.999], [-1.657, 7.596, 20.66], [-5.896, 5.962, 20.715], [-6.891, 8.696, 20.835], [1.081, 2.554, 20.693], [-0.298, 5.032, 20.687]]}}], "notes_on_the_results": {"notes": ["the search could add or remove atoms at the chemical potentials given, as if from a reservoir, and the interface energy includes what that gained; had the two crystals been their only source, with pure elements left over, the same cells would give 2.27 J/m², or less if those elements reacted in turn"]}, "run_times": ["structure search with the learned potential PET-MAD, 3 runs (118 to 207 atoms): 482 to 1,210 s each on 16 vCPUs (AMD EPYC).", "r²SCAN relaxation in our DFT code, 2 runs (143 to 207 atoms): 156 to 1,062 s each on 16 vCPUs (AMD EPYC).", "r²SCAN single point in our DFT code (143 atoms): 281 s on 16 vCPUs (AMD EPYC).", "r²SCAN single point in our DFT code (207 atoms): 155 s on 16 vCPUs (AMD EPYC)."]}